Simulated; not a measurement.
{"formula": "CaRuSb2", "space_group": "P4/nmm", "property": "electric field gradients and quadrupole couplings", "method": {"name": "r²SCAN", "program": "dft", "known_error": "In our tests on 74 crystals, 83 quadrupole couplings of various elements lay typically 10% from the measured ones, and within 25% four times in five, though small ones can be far off."}, "notes": ["The gradients are for atoms at rest. Vzz is the tensor's principal value of largest size. A coupling is the size of eQVzz/h, for the isotope's tabulated quadrupole moment Q (Stone, IAEA, INDC(NDS)-0833, 2021). A site's number counts its element's sites in the structure's order.", "Spin–orbit coupling is left out, which can move the gradients at and beside Sb. In our tests it moved some heavy elements' by next to nothing, and Bi's in Bi₂Se₃ by over half."], "caution": "Some of these results are doubtful; see the notes after them.", "values": {"sites": {"Ca": {"Vzz_1e21_V_per_m2": -1.48, "asymmetry": 0.0, "isotope": "43Ca", "quadrupole_coupling_size_MHz": 1.46, "highest_NQR_line_MHz": 0.314}, "Ru": {"Vzz_1e21_V_per_m2": 3.23, "asymmetry": 0.0, "isotope": "101Ru", "quadrupole_coupling_size_MHz": 36.0, "highest_NQR_line_MHz": 10.8}, "Sb1": {"Vzz_1e21_V_per_m2": -39.2, "asymmetry": 0.0, "Vzz_axis": "along c", "isotope": "121Sb", "quadrupole_coupling_size_MHz": 514, "highest_NQR_line_MHz": 154}, "Sb2": {"Vzz_1e21_V_per_m2": -1.95, "asymmetry": 0.0, "Vzz_axis": "along c", "isotope": "121Sb", "quadrupole_coupling_size_MHz": 25.6, "highest_NQR_line_MHz": 7.67}}}, "structure": {"origin_choice": 2, "cell": {"a": 4.367, "c": 10.224}, "sites": [["Ca", "2c", 0.25, 0.25, 0.2486], ["Ru", "2a", 0.75, 0.25, 0], ["Sb", "2b", 0.75, 0.25, 0.5], ["Sb", "2c", 0.25, 0.25, 0.863]], "relaxed_in": "r²SCAN", "starting_structure": "a calculated one from the Alexandria database"}, "ground_state": {"method": "r²SCAN", "program": "dft", "energy_above_hull_meV_per_atom": 73, "magnetic_order": "none"}, "notes_on_the_results": {"notes": ["At Sb2, a coarser mesh of k-points changes the gradient by 10%.", "By Löwdin's projections, Sb1's p orbital along the axis of Vzz holds 1.48 electrons, and the two across it 1.00 each on average; Sb2's p orbital along the axis of Vzz holds 1.18 electrons, and the two across it 1.15 each on average. These counts move charge from anions to cations, so they compare only between sites with like neighbours, and to about 0.03 electron. In our tests such counts followed large changes of a gradient, but not always those of about 10%.", "At Ca and Ru, a coarser mesh of k-points may change the gradient by up to a quarter, or by 0.04 × 10²¹ V/m² where it is small."]}, "run_times": {"this_property": ["r²SCAN single point with electric field gradients (8 atoms, 2,028 k-points): 11 s on 16 vCPUs (AMD EPYC).", "r²SCAN single point with electric field gradients (8 atoms, 968 k-points): 24 s on 4 vCPUs (AMD EPYC).", "r²SCAN single point (8 atoms, 432 k-points): 20 s on 4 vCPUs (AMD EPYC).", "Together these used 5.9 vCPU-minutes."]}}